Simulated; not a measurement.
{"formula": "Y0.967Ru0.033N", "space_group": "Fm-3m", "property": "random alloy", "of": {"alloy": "Y1-xRuxN", "x": 0.033}, "method": {"name": "r²SCAN on a special quasirandom cell of 60 atoms, at 0 K and without the entropy of mixing; the gap is HSE06's without spin–orbit coupling, from that cell's highest filled level to its lowest empty one", "program": "The DFT code, and icet 4.0 for the arrangement", "known_error": "In our one test on a magnet of a 4d or 5d metal HSE06's gap was about 2 eV wider than the measured one, and in 44 magnetic insulators of 3d metals it missed by 0.7 eV on average."}, "notes": ["The gap is that of one small arrangement, whose outermost levels may lie on a few atoms, so it can differ in a larger cell.", "In our tests two codes' mixing energies differed by up to 1.3 meV per atom, which here would be 0.08 eV in the interaction parameter.", "The cell's spins were started in the ferromagnetic order that was found for RuN. No other start was tried, so a lower state may exist, and a real alloy's spins may be disordered. The mixing energy is taken from each end member's own lowest state, which for YN has no moments.", "Without a U, r²SCAN's gap in a compound with moments on an open d shell can be several times too narrow, or missing.", "HSE06 can hold up the moments of an open d shell, and open a false gap in a compound that is really a metal, or make a real gap far too wide.", "r²SCAN can choose the wrong magnetic order for an end member, or give one to a crystal that really has none.", "Spin–orbit coupling is left out, though it is strong on Ru, and can change or remove the moments, and with them the order and any gap.", "The cell holds a single Ru atom, so it shows an isolated impurity and no clusters.", "The distances are means over each shared site's 6 nearest atoms.", "The formation energy is relative to hcp Y (ferromagnetic in r²SCAN, unlike the real metal; the moments lower that metal by about 40 meV per Y atom), hcp Ru and N₂ molecules."], "caution": "Some of these results are doubtful; see the notes after them.", "structure": {"cell": {"a": 4.873}, "sites": [[{"Y": 0.967, "Ru": 0.033}, "4a", 0, 0, 0], ["N", "4b", 0.5, 0.5, 0.5]], "relaxed_in": "r²SCAN", "starting_structure": "one between the relaxed YN and RuN, both begun in the structure of YN, which is a measured one from the Crystallography Open Database"}, "values": {"band_gap_eV": 0.84, "mixing_energy_meV_per_atom": 3.0, "interaction_parameter_eV_per_shared_site": 0.186, "formation_energy_eV_per_atom": -1.866, "net_spin_moment_μB_per_atom": 0.02, "mean_sizes_of_spin_moments_in_atomic_spheres_μB": {"Ru": 0.66}, "density_g_per_cm3": 5.93, "volume_Å3_per_atom": 14.46, "volume_above_vegards_law_percent": -0.2, "mean_nearest_neighbour_distances_Å": {"Y–N": 2.44, "Ru–N": 2.38}}, "ground_state": {"method": "r²SCAN", "program": "dft", "energy_above_hull_meV_per_atom": 28}, "notes_on_the_results": {"notes": ["By a learned potential, RuN would distort in this structure and gain 355 meV per atom. Its energy and volume leave that out, while the alloy's cell was free to distort, so the mixing energy may be too low, and the departure from Vegard's law may be the distortion's.", "Among measured and predicted phases the hull is of YN (Fm-3m), solid N2 (Pa-3) and Ru, and lies 25 meV per atom below the end members in this structure, from which the mixing energy is taken.", "One atom has most of the cell's spin, so the net moment is an isolated impurity's, and tells of no order.", "The structure is the supercell's average, in YN's symmetry, and the atoms lie up to 0.10 Å from its sites. A learned potential took the relaxation's first steps, and DFT finished it."]}, "run_times": {"this_property": ["r²SCAN single point, 3 runs (2 atoms): from 4 s (3,456 k-points) to 5 s (7×7×7 k-mesh, spin-polarised) on 4 vCPUs (AMD EPYC), summing to 13 s.", "r²SCAN relaxation (2 atoms, 9×9×9 k-mesh, 4 steps): 4 s on 4 vCPUs (AMD EPYC).", "r²SCAN single point with band energies, 2 runs (2 atoms, 9×9×9 k-mesh): 3 s (bands at 146 k-points) and 3 s (bands at 5 k-points) on 4 vCPUs (AMD EPYC).", "The learned potential PET-MAD, first guess at the structure, which DFT may not use (2 atoms): 14 s on 4 vCPUs (AMD EPYC).", "r²SCAN single point, 10 runs: from 4 s (2 atoms, 14×14×14 k-mesh, light settings) to 18 s (8 atoms, 864 k-points, spin-polarised, light settings) on 4 vCPUs, summing to 88 s.", "r²SCAN single point (60 atoms, 120 k-points, spin-polarised): 8.9 min on 16 vCPUs (Intel Xeon).", "r²SCAN relaxation, 7 runs: from 9 s (4 atoms, 864 k-points, spin-polarised, 7 steps) to 24 s (4 atoms, 864 k-points, spin-polarised, 9 steps) on 4 vCPUs, summing to 93 s.", "r²SCAN relaxation, 7 runs (spin-polarised): from 5 s (8 atoms, 675 k-points, 6 steps) to 14 min (60 atoms, 60 k-points, 8 steps) on 16 vCPUs, summing to 24 min.", "r²SCAN single point with band energies (2 atoms, 22×22×22 k-mesh, bands at 332 k-points, spin-polarised): 12 s on 4 vCPUs (Intel Xeon).", "r²SCAN single point with band energies, 2 runs (60 atoms, 120 k-points, spin-polarised): 8.3 min (bands at 16 k-points) and 16 min (bands at 132 k-points) on 16 vCPUs (Intel Xeon).", "The learned potential PET-OMat, relaxations of the shaken end members, with the choice of their supercell (60 atoms): 69 s on 4 vCPUs (Intel Xeon).", "icet and the learned potential PET-OMat, search for a special quasirandom structure, and its relaxation to start DFT from (60 atoms): 18 s on 4 vCPUs (Intel Xeon).", "HSE06 single point with band energies, 3 runs (60 atoms, 8 k-points, spin-polarised): from 4.8 min (bands at 3 k-points) to 8.9 min (bands at 7 k-points) on 32 vCPUs (Intel Xeon), summing to 20 min.", "PBEsol+U single point, 6 runs (60 atoms, 8 k-points, spin-polarised): 20 to 52 s each on 16 vCPUs, summing to 4.1 min.", "PBEsol+U search for the lowest filling of the orbitals (60 atoms, 8 k-points, spin-polarised, light settings): 12 min on 16 vCPUs (Intel Xeon).", "Together these used 31 vCPU-hours.", "Its runs, timed or not, include those on its pure end members."]}}